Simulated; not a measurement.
{"step": "acac* → CH3C(CH)O* + CH3CO*", "abbreviations": {"acac": "acetylacetonate, C5H7O2"}, "face": "CoAl(110)", "about": "Part of a network of reactions for the thermal atomic layer deposition of CoAl on itself. The slab was cut from the crystal at rev-vdW-DF2's lattice (a = 2.839 Å), and is 6.2 Å thick, with its lowest 50% of atoms held and Al and Co outermost. It's the face that NiAl and RhAl have lowest in rev-vdW-DF2, and its surface energy is 5% above that of CoAl's own lowest, (210), at the middle of the film's range of chemical potentials. In rev-vdW-DF2's tests of this slab with Cl, CO and an adatom, a finer k-mesh than the energies' moved an energy of adsorption by up to 0.02 eV (0.8%), a wider cell (where the site was the same) by 0.006 eV (0.3%), and more held layers by 0.04 eV (1.9%), where the percentages are of those energies' mean size. The clean slab has no moment in rev-vdW-DF2, but r²SCAN+rVV10 has a magnetic state that is 41 meV an atom lower, which isn't used.", "method": "Plane-wave PAW DFT in our DFT code. rev-vdW-DF2 made the structures and vibrations, from starts that learned potentials proposed, and r²SCAN+rVV10, optB88-vdW and RPBE are single points on those structures. optB88-vdW is close kin to rev-vdW-DF2, so their agreement shows little, and RPBE has no dispersion, so it binds large fragments too weakly. A star marks what is adsorbed. Each fragment is alone in its cell on a clean face, where a film that grows is crowded and rough. Energies are electronic, with no zero-point energy unless they say so. The slab is Al32Co32, with its lowest 32 atoms held, in a cell of 0.91 nm² by 22.5 Å, with a dipole correction. Its k-mesh is 2×2 shifted for structures and 3×3 shifted for energies, which are extrapolated from a Gaussian smearing of 0.2 eV. Each energy had a search for lower electronic states. rev-vdW-DF2's also tested for a magnet, and the other methods have spin only where it found one. Wavenumbers are with the slab held still, so by the reduced mass the stretch of a bond to one of its atoms is too low, by up to about half where that atom is much the lighter. Reactants and products are each at their lowest found, and apart, from runs that aren't among those timed here. Atoms count as bonded within 1.22 times the sum of their covalent radii plus 0.1 Å, and hollows of different stacking aren't told apart.", "search": "The learned potential PET-MAD began 18 scans and 40 guesses with the bonds half made, and refined the lowest, which it also tried at 24 other places. Another learned potential climbed from 32 copies of the lowest tops. DFT tried 3 of the lowest paths, and a lower one may exist. Moves between sites and conformers are taken to be faster than the step. One calculator jumped between all these structures, which is the likely cause of any warning on its trajectory's energy.", "known_errors": ["Against 15 barriers of small molecules on Ru, Rh, Ir and NiAl, derived from measurements (three are those of functionals that match molecular beams, one of them RPBE), the mean absolute error was 0.41 eV (46% of the mean size) in rev-vdW-DF2, 0.50 (55%) in r²SCAN+rVV10, 0.35 (39%) in optB88-vdW and 0.16 (18%) in RPBE. On average rev-vdW-DF2 put the 7 from the gas 0.56 eV (77%) too low, the 5 splittings on the surface 0.29 eV (31%) too low and the 3 recombinations 0.28 eV (22%) too high. In rev-vdW-DF2, 29 differences between them of over 0.2 eV (0.87 on average) were 58% off, and 86% had the right sign. So rev-vdW-DF2 missed our pass mark (0.2 eV and 25%, with differences under 50% off and 85% right in sign). RPBE met it. Trends between faces are barely tested. No measured case had a halogen, a precursor or a large ligand, or was on Mo or a silicide.", "A random 162 steps were searched again on PET-MAD alone, about three times as hard and from another seed. In rev-vdW-DF2 its top was over 0.1 eV lower (about 14% of a typical barrier) in 24, and that much higher in 11. Only 10 of the lower ones were converged saddles that lead to the products, and those were at most 0.5 eV lower.", "As a test of the program alone, VASP made r²SCAN+rVV10 single points on the same structures for 1099 steps of smaller fragments without spin. Its barriers differed from our DFT code's by a mean 0.004 eV (0.6% of their mean size), and by at most 0.03."], "outcome": "The top is a saddle that was converged on DFT's forces, with a negative curvature along its mode. DFT relaxations from its two sides gave the structures before and after it. Those could stop at 0.05 eV/Å, so either may be a shelf and no true minimum.", "top_above_the_reactants_eV": {"rev-vdW-DF2": 0.64, "r²SCAN+rVV10": 0.81, "optB88-vdW": 0.61, "RPBE": 0.48, "range": "0.33 eV, 52% of their mean size (0.20 eV without RPBE)"}, "reaction_energy_eV": {"rev-vdW-DF2": -0.08, "r²SCAN+rVV10": -0.05, "optB88-vdW": -0.1, "RPBE": -0.33, "range": "0.28 eV, 200% of their mean size (0.05 eV without RPBE)", "signs": "agree"}, "rates": {"about": "By transition-state theory, at kT/h over the highest in free energy of the top and the two sides, with no tunnelling, diffusion or count of equivalent paths. Where two fragments meet, a constant is per site, and is to be multiplied by both coverages. The adsorbate's atoms vibrate harmonically on a rigid slab, with imaginary modes and those under 50 cm⁻¹ raised to that, which understates the entropy of what is loosely bound.", "°C": [200, 300, 400], "forward": {"rev-vdW-DF2_zero_point_change_to_the_top_eV": -0.06, "rev-vdW-DF2_prefactor_over_the_top_at_300_°C_per_s": "2.2e+13", "log10_rate_constant_per_s": {"rev-vdW-DF2": [7.1, 8.2, 9.0], "r²SCAN+rVV10": [5.2, 6.7, 7.7], "optB88-vdW": [7.4, 8.5, 9.3], "RPBE": [8.7, 9.6, 10.2], "range": [3.5, 2.9, 2.5], "range_without_RPBE": [2.2, 1.8, 1.6]}}, "backward": {"rev-vdW-DF2_zero_point_change_to_the_top_eV": 0.02, "rev-vdW-DF2_prefactor_over_the_top_at_300_°C_per_s": "1.7e+12", "log10_rate_constant_per_s": {"rev-vdW-DF2": [4.4, 5.8, 6.7], "r²SCAN+rVV10": [2.9, 4.5, 5.7], "optB88-vdW": [4.6, 5.9, 6.8], "RPBE": [3.4, 4.9, 6.0], "range": [1.7, 1.4, 1.1], "range_without_RPBE": [1.7, 1.4, 1.1]}}}, "in_rev-vdW-DF2": {"apart": {"acac*": "C to 1 Co (×2); O to 1 Al and 1 Co (×2); C to 1 Al and 1 Co", "CH3CO*": "C to 2 Co; O to 1 Al and 1 Co", "CH3C(CH)O*": "C to 1 Al and 2 Co; C to 1 Co; O to 1 Al"}, "along_the_path": {"before": {"eV_against_the_top_on_the_structures_mesh": -0.62, "parting_C7–C9_Å": 1.47, "bonded": "C to 1 Co (×2); O to 1 Al and 1 Co (×2); C to 1 Al and 1 Co"}, "top": {"eV_against_the_top_on_the_structures_mesh": 0.0, "parting_C7–C9_Å": 1.85, "bonded": "C to 1 Co (×2); O to 1 Al (×2); C to 1 Al and 2 Co"}, "after": {"eV_against_the_top_on_the_structures_mesh": -0.65, "parting_C7–C9_Å": 2.73, "bonded": "C to 1 Co; O to 1 Al; C to 1 Al and 2 Co (×2); O to 1 Al and 1 Co"}}, "at_the_top": {"bonds_to_the_slab_Å": {"C5–Co(s)": [2.14], "O6–Al(s)": [1.85], "C7–Co(s)": [2.01, 2.1], "C7–Al(s)": [2.24], "C9–Co(s)": [1.91], "O14–Al(s)": [1.88]}, "own_bonds_Å": {"C1–C5": 1.5, "C5–O6": 1.34, "C5–C7": 1.46, "C7–C9": 1.85, "C9–C10": 1.5, "C9–O14": 1.32}, "bader_charge_e": -1.81, "bader_charges_e": {"C1": 0.03, "C5": 0.55, "O6": -1.28, "C7": -0.55, "C9": 0.55, "C10": 0.0, "O14": -1.28}, "work_function_eV": {"clean": 5.0, "with_it": 4.44}, "d_band_centre_of_the_bonded_atoms_when_clean_eV": -0.72, "largest_move_of_a_slab_atom_Å": 0.27, "wavenumbers_cm-1": "298i 104 109 133 161 182 195 206 255 283 295 343 349 426 533 548 608 618 824 922 950 968 983 1011 1073 1110 1214 1238 1274 1334 1348 1411 1412 1421 1427 2794 2916 2923 2976 2996 3032 3067", "structure_Å": "C1 0.00 0.00 3.10; H2 -1.02 0.40 3.07; H3 0.48 0.30 4.05; H4 -0.05 -1.10 3.07; C5 0.83 0.51 1.95; O6 2.07 0.00 1.89; C7 0.58 1.84 1.40; H8 -0.25 2.36 1.93; C9 1.85 3.14 1.74; C10 2.71 2.78 2.92; H11 3.06 1.74 2.90; H12 3.58 3.45 2.92; H13 2.14 2.98 3.85; O14 1.31 4.34 1.86; Co(s) 0.13 0.41 -0.07; Al(s) 2.71 0.21 0.17; Al(s) -0.84 2.66 -0.12; Co(s) 1.78 2.53 -0.07; Al(s) 0.84 4.94 0.14"}}, "run_times": ["a search for a fragment's poses with the learned potential PET-MAD (78 atoms): 763 s on 16 vCPUs (AMD EPYC).", "a search for a step's saddles with the learned potential PET-MAD (78 atoms): 1,162 s on 16 vCPUs (AMD EPYC).", "rev-vdW-DF2 search for a saddle and its ends in our DFT code, with the learned potential PET-MAD choosing the steps (78 atoms): 825 s on 16 vCPUs (AMD EPYC).", "rev-vdW-DF2 relaxation of a slab in our DFT code (64 atoms): 17 s on 16 vCPUs (AMD EPYC).", "rev-vdW-DF2 single point on a slab in our DFT code, with a search for lower electronic states, 3 runs (64 to 78 atoms): 11 to 332 s each on 16 vCPUs (AMD EPYC).", "r²SCAN+rVV10 single point on a slab in our DFT code, with a search for lower electronic states, 2 runs (64 to 78 atoms): 62 to 98 s each on 16 vCPUs (AMD EPYC).", "optB88-vdW single point on a slab in our DFT code, with a search for lower electronic states, 2 runs (64 to 78 atoms): 23 to 36 s each on 16 vCPUs (AMD EPYC).", "RPBE single point on a slab in our DFT code, with a search for lower electronic states, 2 runs (64 to 78 atoms): 15 to 29 s each on 16 vCPUs (AMD EPYC).", "searches for saddles and their ends with a learned potential, and not DFT (78 atoms): 20 s on one shared H100.", "rev-vdW-DF2 force constants of an adsorbate by finite differences in our DFT code, 3 runs (78 atoms): 232 to 341 s each on 16 vCPUs (AMD EPYC)."]}